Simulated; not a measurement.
{"formula": "C13H13FO4", "space_group": "P2_1", "property": "Bader charges", "method": {"name": "r²SCAN+rVV10, with Bader's analysis of the density", "program": "our DFT code", "known_error": "In our tests on over 100 crystals, our DFT code's and VASP's mean charges of an element differed by 0.01 e in the median, and by about 0.3 e at most, in perchlorates, where our DFT code's match a calculation with all the electrons."}, "notes": ["Sites are numbered by element in the order of the structure's list, and are given only where an element's atoms differ by 0.05 e or more.", "A Bader charge is not an oxidation state: in a salt it's usually smaller, and in an alloy it also counts how the atoms share the space.", "Our own script averages the atoms' charges, and gives any maximum of the density on a bond between two like atoms of a non-metal or metalloid to those atoms.", "The remaining notes are on the crystal's structure and ground state.", "In a crystal of molecules, the gap in r²SCAN+rVV10 was typically 35 to 45% narrower than by G₀W₀ in our tests."], "structure": {"cell": {"a": 6.086, "b": 10.53, "c": 8.704, "beta": 106.78}, "sites": [["C", "2a", 0.0256, 0, 0.2032], ["C", "2a", 0.023, 0.6995, 0.4383], ["C", "2a", 0.0298, 0.5552, 0.2137], ["C", "2a", 0.0439, 0.9805, 0.0348], ["C", "2a", 0.1192, 0.7932, 0.5504], ["C", "2a", 0.139, 0.656, 0.3324], ["C", "2a", 0.1482, 0.3974, 0.071], ["C", "2a", 0.221, 0.5043, 0.7891], ["C", "2a", 0.3334, 0.8428, 0.5567], ["C", "2a", 0.355, 0.7051, 0.3396], ["C", "2a", 0.371, 0.4115, 0.024], ["C", "2a", 0.3718, 0.6029, 0.8985], ["C", "2a", 0.4515, 0.7981, 0.4522], ["H", "2a", 0.0258, 0.8264, 0.6316], ["H", "2a", 0.1116, 0.9212, 0.2779], ["H", "2a", 0.1019, 0.2969, 0.0659], ["H", "2a", 0.1337, 0.0245, 0.768], ["H", "2a", 0.1432, 0.1596, 0.5665], ["H", "2a", 0.2132, 0.9412, 0.0404], ["H", "2a", 0.2265, 0.5095, 0.6652], ["H", "2a", 0.2736, 0.6854, 0.9168], ["H", "2a", 0.3813, 0.3369, 0.5413], ["H", "2a", 0.4106, 0.9171, 0.6412], ["H", "2a", 0.4443, 0.6704, 0.2568], ["H", "2a", 0.5023, 0.3457, 0.0907], ["H", "2a", 0.5153, 0.6319, 0.8547], ["O", "2a", 0.0128, 0.0967, 0.9465], ["O", "2a", 0.1768, 0.4466, 0.2283], ["O", "2a", 0.3239, 0.3867, 0.858], ["O", "2a", 0.4609, 0.5362, 0.0476], ["F", "2a", 0.1422, 0.1114, 0.2666]], "relaxed_in": "r²SCAN+rVV10", "starting_structure": "a measured one from the Crystallography Open Database"}, "values": {"mean_charges_e": {"C": 0.32, "H": 0.07, "O": -1.09, "F": -0.67}, "charges_of_unlike_sites_e": {"C1": 0.54, "C2": -0.05, "C3": 0.99, "C4": 0.47, "C5": -0.06, "C6": -0.02, "C7": 0.48, "C8": 0.48, "C9": -0.06, "C10": -0.05, "C11": 1.02, "C12": 0.46, "C13": -0.03, "H1": 0.08, "H2": 0.09, "H3": 0.09, "H4": 0.04, "H5": 0.06, "H6": 0.05, "H7": 0.07, "H8": 0.05, "H9": 0.06, "H10": 0.07, "H11": 0.1, "H12": 0.06, "H13": 0.05}, "mean_basin_volumes_Å3": {"C": 8.7, "H": 6.2, "O": 13.5, "F": 15.8}}, "ground_state": {"method": "r²SCAN+rVV10", "program": "our DFT code", "energy_above_hull_meV_per_atom": 269, "magnetic_order": "none"}, "notes_on_the_results": {"notes": ["The remaining notes are on the crystal's structure and ground state.", "Its volume ends 5% smaller than in the measured structure from which it began. The calculation leaves out thermal and zero-point expansion."]}, "run_times": {"this_property": ["Our DFT code, r²SCAN+rVV10 single point with Bader charges (62 atoms, 72 k-points): 33 s on 16 vCPUs (AMD EPYC)."]}}